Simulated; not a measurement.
{"formula": "Ca3Ga2Sn2SiO12", "space_group": "I4_1/acd", "property": "lattice thermal conductivity", "of": {"temperature_K": 300}, "method": {"name": "the phonons' Boltzmann equation with three-phonon, four-phonon and isotope scattering, and wave-like tunnelling between branches, on forces from r²SCAN", "program": "The DFT code, phono3py 4.13 and FourPhonon 1.3, with our own scripts for the force constants", "known_error": "In our test of r²SCAN near 300 K on 44 crystals that are bonded in three dimensions, it lay typically 13% above single crystals' measured values and 50% above polycrystals', and one in ten was off by a factor of 2."}, "notes": ["The crystal is taken as perfectly ordered, and any mixing of its elements on one kind of site, as in a solid solution, would usually lower the conductivity, and greatly if their masses differ widely.", "The conductivity is a mean over directions, for the perfect lattice as it is at 0 K, whether or not that survives to this temperature.", "The force constants were fitted to the forces in 18 randomly displaced supercells, with Born charges found by perturbation theory with r²SCAN.", "The strongest bonds set the cubic forces' share, which says little of a loosely held atom.", "The carriers' medians are weighted by the heat that each mode carries, and that of the free path needn't be the product of the other two. These medians follow whichever modes still carry the heat, so more scattering can raise them.", "Branches are counted from the lowest at each wavevector.", "The phonons' mesh has 90 wavevectors, and a listed mode's share of the heat is that of all its equivalent wavevectors together. The modes nearest Γ also stand for the longer waves that the mesh misses, so their shares, and those of the lowest frequencies, depend on the mesh.", "Tunnelling between branches is in the conductivity, and is left out of the shares of the heat and of the medians.", "An element's sites are numbered in the order in which the structure lists them.", "Wavevectors q are in the reciprocal axes of the conventional cell.", "The values leave out spin–orbit coupling.", "The remaining notes are on the crystal's structure and ground state.", "The gap in r²SCAN is typically 20 to 30% too narrow, by our tests."], "structure": {"origin_choice": 2, "cell": {"a": 12.539, "c": 12.344}, "sites": [["Ca", "8b", 0, 0.25, 0.125], ["Ca", "16e", 0.1243, 0, 0.25], ["Ga", "16e", 0.374, 0, 0.25], ["Sn", "16c", 0, 0, 0], ["Si", "8a", 0, 0.25, 0.375], ["O", "32g", 0.0293, 0.0565, 0.6518], ["O", "32g", 0.0459, 0.1575, 0.9569], ["O", "32g", 0.1513, 0.0268, 0.4484]], "relaxed_in": "r²SCAN", "starting_structure": "a calculated one from the Materials Project"}, "values": {"conductivity_W_per_m_K": 6.1, "conductivity_by_axis_W_per_m_K": {"a": 5.5, "b": 5.5, "c": 7.2}, "isotopically_pure_conductivity_W_per_m_K": 6.1, "conductivity_in_100_nm_grains_W_per_m_K": 3.8, "conductivity_by_axis_within_one_100_nm_grain_W_per_m_K": {"a": 3.4, "b": 3.4, "c": 4.5}, "frequency_below_which_heat_is_carried_in_100_nm_grains_cm-1": {"50%": 80, "90%": 215}, "percent_of_heat_by_the_lowest_three_branches_in_100_nm_grains": 52, "lattice_thermal_diffusivity_mm2_per_s": 2.4, "isochoric_heat_capacity_MJ_per_m3_K": 2.53, "heat_carriers": {"median_free_path_nm": 55, "median_speed_km_per_s": 3.5, "median_lifetime_ps": 13, "percent_of_heat_capacity_that_carries_half_the_heat": 0.46}, "frequency_below_which_heat_is_carried_cm-1": {"50%": 62, "90%": 146}, "percent_of_heat_by_frequency_cm-1": {"0 to 25": 6, "25 to 50": 27, "50 to 75": 31, "75 to 100": 15, "100 to 125": 8, "125 to 150": 4, "150 to 175": 1, "175 to 200": 2, "200 to 225": 1, "225 to 250": 1, "over 250": 5}, "percent_of_heat_by_branch": {"1": 26, "2": 24, "3": 18, "4": 5, "5": 4, "6": 1, "7 to 240": 22}, "modes_that_carry_the_most_heat": [{"branch": 3, "at": "q = (1/3, 0, 1/5)", "equivalent_wavevectors": 8, "frequency_cm-1": 71, "speed_km_per_s": 6.5, "lifetime_ps": 12, "percent_of_heat": 6.2}, {"branch": 2, "at": "q = (1/3, 0, 0)", "equivalent_wavevectors": 4, "frequency_cm-1": 33, "speed_km_per_s": 3.6, "lifetime_ps": 55, "percent_of_heat": 5.4}, {"branch": 1, "at": "q = (1/3, 0, 1/5)", "equivalent_wavevectors": 8, "frequency_cm-1": 38, "speed_km_per_s": 3.5, "lifetime_ps": 36, "percent_of_heat": 5.3}, {"branch": 3, "at": "q = (1/3, 0, 0)", "equivalent_wavevectors": 4, "frequency_cm-1": 62, "speed_km_per_s": 6.7, "lifetime_ps": 14, "percent_of_heat": 4.7}, {"branch": 2, "at": "q = (1/3, 0, 1/5)", "equivalent_wavevectors": 8, "frequency_cm-1": 41, "speed_km_per_s": 3.9, "lifetime_ps": 26, "percent_of_heat": 4.6}, {"branch": 1, "at": "q = (1/3, 0, 0)", "equivalent_wavevectors": 4, "frequency_cm-1": 32, "speed_km_per_s": 3.5, "lifetime_ps": 46, "percent_of_heat": 4.3}, {"branch": 3, "at": "q = (0, 0, 1/5)", "equivalent_wavevectors": 2, "frequency_cm-1": 39, "speed_km_per_s": 7.1, "lifetime_ps": 39, "percent_of_heat": 3.6}, {"branch": 1, "at": "q = (0, 0, 1/5)", "equivalent_wavevectors": 2, "frequency_cm-1": 20, "speed_km_per_s": 3.7, "lifetime_ps": 120, "percent_of_heat": 3.1}], "heat_capacity_weighted_anharmonic_linewidth_percent_of_frequency": 1.2, "cubic_forces_at_classical_thermal_displacements_percent_of_harmonic": 14, "four_phonon_percent_of_heat_carrying_phonons_scattering": 4, "tunnelling_percent_of_conductivity": 12}, "ground_state": {"method": "r²SCAN", "program": "dft", "energy_above_hull_meV_per_atom": 0, "magnetic_order": "none"}, "notes_on_the_results": {"notes": ["The conductivity would be 4% higher without four-phonon scattering, and 2% higher in the relaxation-time approximation.", "Our own correction for the longest sound waves, which phono3py's mesh samples poorly, gives 16% of the conductivity.", "The grains' walls are taken to scatter every phonon. The conductivity in grains includes 0.73 W/(m K) of tunnelling, which was calculated again with the walls' scattering added to the modes' widths. The values by axis within one grain include tunnelling.", "Tunnelling isn't calculated again for the mean values without four-phonon scattering and with one isotope of each element, but is held at 0.72 W/(m K).", "By the fitted force constants, the lowest optical mode at Γ is 92 cm⁻¹, with 47% of its kinetic energy on Sn, 18% on Ca (17% on Ca2), 17% on Ga and 15% on O; and the lowest mode of the waves that double the cell, at q = (1/2, 1/2, 0), is 66 cm⁻¹, moving the atoms mostly along c, with 37% of its kinetic energy on Sn, 24% on O, 20% on Ga and 15% on Ca (11% on Ca2). A mode can be low because its atoms are heavy, so these shares needn't show which atom is held most loosely.", "A separate calculation of its harmonic spectrum, by frozen waves, found no imaginary mode at its own wavevectors."]}, "run_times": {"this_property": ["Drawing of randomly displaced supercells: 11 s on 4 vCPUs (Intel Xeon).", "r²SCAN single point, 22 runs: from 20 s (320 atoms, 1 k-point) to 2.8 min (320 atoms, 2 k-points) on 16 vCPUs, summing to 27 min.", "r²SCAN DFPT permittivity and Born charges with their ground state (80 atoms, 16 k-points, further k-points of its own for the field's response): 2.0 min on 16 vCPUs (Intel Xeon).", "phono3py and FourPhonon, phonon Boltzmann transport with three-phonon scattering and randomly sampled four-phonon processes, after a fit of force constants to given forces (80 atoms, 90 three-phonon q-points): 15 min on 32 vCPUs (AMD EPYC).", "Together these used 16 vCPU-hours."]}}